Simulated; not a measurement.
{"series": "Ions by the loss of tBu from AlMeₙ(tBu), in the gas", "what_changes": "the number of Me ligands, n", "about": "These values are gathered from the members' own records, and the series may have further members that aren't given here. A pair of members is compared in the methods that have both. The methods disagree on it if two put it in opposite orders, each by more than any stated margin, and it's otherwise too close to tell if one is within that margin. Signs are counted likewise. A percentage is null where the mean size is within the margin. Agreement between methods doesn't show that they're right.", "quantities": [{"quantity": "the threshold at 0 K of dissociative attachment, with the electron on what is lost, in eV", "methods_and_checks": ["A threshold is the least energy that an electron has to bring for the parts at rest, with no barrier or resonance calculated, and a negative one means that the step gives out energy. Single points in PySCF, in a triple-zeta basis with diffuse functions (quadruple zeta for CCSD(T)), on ωB97X-D3(BJ) structures, with a shared spin–orbit shift and, unless the value is vertical, zero-point energy. A member may never have been made. Each ion has the lowest form that any start reached. Other isomers weren't searched for, and may lie lower. Thresholds of attachment aren't checked against measurements."], "members": [{"member": "e⁻ + Al(tBu) → Al + tBu⁻", "ωB97M-V": 2.65, "PBE0-D3(BJ)": 2.54, "r²SCAN-D4": 2.37, "B2GP-PLYP-D3(BJ)": 2.58, "CCSD(T)": 2.52}, {"member": "e⁻ + AlMe(tBu) → AlMe + tBu⁻", "ωB97M-V": 1.34, "PBE0-D3(BJ)": 1.59, "r²SCAN-D4": 1.6, "B2GP-PLYP-D3(BJ)": 1.48, "CCSD(T)": 1.34}, {"member": "e⁻ + AlMe2(tBu) → AlMe2 + tBu⁻", "ωB97M-V": 3.18, "PBE0-D3(BJ)": 2.97, "r²SCAN-D4": 2.83, "B2GP-PLYP-D3(BJ)": 3.05, "CCSD(T)": 3.03}], "agreement": {"margin": 0.05, "all methods": {"on_each_member's_sign": {"agree": 3, "disagree": 0}, "on_each_pair's_order": {"agree": 3, "disagree": 0}}, "PBE0-D3(BJ) against ωB97M-V": {"on_each_member's_sign": {"agree": 3, "disagree": 0}, "on_each_pair's_order": {"agree": 3, "disagree": 0}, "mean_difference": -0.0233, "mean_absolute_difference_as_percent_of_the_mean_size": 7.9, "mean_absolute_difference_in_changes_between_members_as_percent_of_their_mean_size": 25.0}, "r²SCAN-D4 against ωB97M-V": {"on_each_member's_sign": {"agree": 3, "disagree": 0}, "on_each_pair's_order": {"agree": 3, "disagree": 0}, "mean_difference": -0.123, "mean_absolute_difference_as_percent_of_the_mean_size": 12.4, "mean_absolute_difference_in_changes_between_members_as_percent_of_their_mean_size": 33.2}, "B2GP-PLYP-D3(BJ) against ωB97M-V": {"on_each_member's_sign": {"agree": 3, "disagree": 0}, "on_each_pair's_order": {"agree": 3, "disagree": 0}, "mean_difference": -0.02, "mean_absolute_difference_as_percent_of_the_mean_size": 4.7, "mean_absolute_difference_in_changes_between_members_as_percent_of_their_mean_size": 14.7}, "CCSD(T) against ωB97M-V": {"on_each_member's_sign": {"agree": 3, "disagree": 0}, "on_each_pair's_order": {"agree": 3, "disagree": 0}, "mean_difference": -0.0933, "mean_absolute_difference_as_percent_of_the_mean_size": 3.9, "mean_absolute_difference_in_changes_between_members_as_percent_of_their_mean_size": 8.2}}}, {"quantity": "the threshold at 0 K of dissociative ionisation, in eV", "methods_and_checks": ["A threshold is the least energy that an electron has to bring for the parts at rest, with no barrier or resonance calculated, and a negative one means that the step gives out energy. Single points in PySCF, in a triple-zeta basis with diffuse functions (quadruple zeta for CCSD(T)), on ωB97X-D3(BJ) structures, with a shared spin–orbit shift and, unless the value is vertical, zero-point energy. A member may never have been made. Each ion has the lowest form that any start reached. Other isomers weren't searched for, and may lie lower. The check that follows covers only the members that are marked as within it. On 16 measured thresholds of dissociative ionisation (of halomethanes, three hydrides and three carbonyls), ωB97M-V is off by a mean of 0.25 eV (2.1%), which passes the limit of 3% that was set beforehand, as do its trends."], "members": [{"member": "e⁻ + Al(tBu) → Al⁺ + tBu + 2 e⁻", "ωB97M-V": 8.17, "PBE0-D3(BJ)": 8.38, "r²SCAN-D4": 8.3, "B2GP-PLYP-D3(BJ)": 8.32, "CCSD(T)": 8.47}, {"member": "e⁻ + AlMe(tBu) → AlMe⁺ + tBu + 2 e⁻", "ωB97M-V": 8.93, "PBE0-D3(BJ)": 8.99, "r²SCAN-D4": 8.93, "B2GP-PLYP-D3(BJ)": 9.01, "CCSD(T)": 9.18}, {"member": "e⁻ + AlMe2(tBu) → AlMe2⁺ + tBu + 2 e⁻", "ωB97M-V": 9.03, "PBE0-D3(BJ)": 8.92, "r²SCAN-D4": 8.86, "B2GP-PLYP-D3(BJ)": 9.01, "CCSD(T)": 9.19}], "agreement": {"margin": 0.05, "all methods": {"on_each_member's_sign": {"agree": 3, "disagree": 0}, "on_each_pair's_order": {"agree": 2, "disagree": 1}}, "PBE0-D3(BJ) against ωB97M-V": {"on_each_member's_sign": {"agree": 3, "disagree": 0}, "on_each_pair's_order": {"agree": 2, "disagree": 1}, "mean_difference": 0.0533, "mean_absolute_difference_as_percent_of_the_mean_size": 1.5, "mean_absolute_difference_in_changes_between_members_as_percent_of_their_mean_size": 37.2}, "r²SCAN-D4 against ωB97M-V": {"on_each_member's_sign": {"agree": 3, "disagree": 0}, "on_each_pair's_order": {"agree": 2, "disagree": 1}, "mean_difference": -0.0133, "mean_absolute_difference_as_percent_of_the_mean_size": 1.1, "mean_absolute_difference_in_changes_between_members_as_percent_of_their_mean_size": 34.9}, "B2GP-PLYP-D3(BJ) against ωB97M-V": {"on_each_member's_sign": {"agree": 3, "disagree": 0}, "on_each_pair's_order": {"agree": 2, "disagree": 0, "too_close_to_tell": 1}, "mean_difference": 0.07, "mean_absolute_difference_as_percent_of_the_mean_size": 1.0, "mean_absolute_difference_in_changes_between_members_as_percent_of_their_mean_size": 19.8}, "CCSD(T) against ωB97M-V": {"on_each_member's_sign": {"agree": 3, "disagree": 0}, "on_each_pair's_order": {"agree": 2, "disagree": 0, "too_close_to_tell": 1}, "mean_difference": 0.237, "mean_absolute_difference_as_percent_of_the_mean_size": 2.7, "mean_absolute_difference_in_changes_between_members_as_percent_of_their_mean_size": 16.3}}}, {"quantity": "the threshold at 0 K of dissociative attachment, with the electron on what remains, in eV", "methods_and_checks": ["A threshold is the least energy that an electron has to bring for the parts at rest, with no barrier or resonance calculated, and a negative one means that the step gives out energy. Single points in PySCF, in a triple-zeta basis with diffuse functions (quadruple zeta for CCSD(T)), on ωB97X-D3(BJ) structures, with a shared spin–orbit shift and, unless the value is vertical, zero-point energy. A member may never have been made. Each ion has the lowest form that any start reached. Other isomers weren't searched for, and may lie lower. Thresholds of attachment aren't checked against measurements."], "members": [{"member": "e⁻ + Al(tBu) → Al⁻ + tBu", "ωB97M-V": 2.19, "PBE0-D3(BJ)": 1.79, "r²SCAN-D4": 1.56, "B2GP-PLYP-D3(BJ)": 2.13, "CCSD(T)": 2.07}, {"member": "e⁻ + AlMe2(tBu) → AlMe2⁻ + tBu", "ωB97M-V": 2.11, "PBE0-D3(BJ)": 1.95, "r²SCAN-D4": 1.88, "B2GP-PLYP-D3(BJ)": 2.1, "CCSD(T)": 2.03}], "agreement": {"margin": 0.05, "all methods": {"on_each_member's_sign": {"agree": 2, "disagree": 0}, "on_each_pair's_order": {"agree": 0, "disagree": 1}}, "PBE0-D3(BJ) against ωB97M-V": {"on_each_member's_sign": {"agree": 2, "disagree": 0}, "on_each_pair's_order": {"agree": 0, "disagree": 1}, "mean_difference": -0.28, "mean_absolute_difference_as_percent_of_the_mean_size": 13.0, "mean_absolute_difference_in_changes_between_members_as_percent_of_their_mean_size": 300.0}, "r²SCAN-D4 against ωB97M-V": {"on_each_member's_sign": {"agree": 2, "disagree": 0}, "on_each_pair's_order": {"agree": 0, "disagree": 1}, "mean_difference": -0.43, "mean_absolute_difference_as_percent_of_the_mean_size": 20.0, "mean_absolute_difference_in_changes_between_members_as_percent_of_their_mean_size": 500.0}, "B2GP-PLYP-D3(BJ) against ωB97M-V": {"on_each_member's_sign": {"agree": 2, "disagree": 0}, "on_each_pair's_order": {"agree": 0, "disagree": 0, "too_close_to_tell": 1}, "mean_difference": -0.035, "mean_absolute_difference_as_percent_of_the_mean_size": 1.6, "mean_absolute_difference_in_changes_between_members_as_percent_of_their_mean_size": 62.5}, "CCSD(T) against ωB97M-V": {"on_each_member's_sign": {"agree": 2, "disagree": 0}, "on_each_pair's_order": {"agree": 0, "disagree": 0, "too_close_to_tell": 1}, "mean_difference": -0.1, "mean_absolute_difference_as_percent_of_the_mean_size": 4.7, "mean_absolute_difference_in_changes_between_members_as_percent_of_their_mean_size": 50.0}}}]}